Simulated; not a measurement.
{"formula": "BaSrAl4O8", "space_group": "Imm2", "property": "relaxed structure and formation energy", "method": {"name": "r²SCAN", "program": "dft", "known_error": "On oxides and halides in our tests, it missed measured formation enthalpies by 0.07 eV per atom and volumes by 1% on average. Its competing phases and elements may have used any of our builds. Put on one zero, their energies agreed within 0.13 meV per atom in nine of ten, but about one magnetic run in fifty ended in another state."}, "notes": ["A learned potential took the relaxation's first steps, and DFT finished it. No distortion of lower symmetry was looked for, except any that an order of spins or orbitals brings, so the crystal may be unstable against one.", "The hull is built from a list of measured and predicted phases of these elements, in the same method. Most of those were relaxed by a learned potential and then loosely by DFT, which in a few left the potential's cell as it was.", "A label such as O1 counts that element's sites, in the structure's order.", "The formation energy is relative to bcc Ba, fcc Sr (ferromagnetic in r²SCAN, unlike the real metal; the moments lower that metal by about 8 meV per Sr atom), fcc Al and O₂ molecules.", "Our list of phases has no other structure of this formula, so none was compared.", "The gap in r²SCAN is typically 20 to 30% too narrow, by our tests."], "values": {"formation_energy_eV_per_atom": -3.338, "energy_above_hull_meV_per_atom": 0, "cohesive_energy_eV_per_atom": 6.26, "band_gap_eV": 5.13, "gap_is_direct": false, "least_direct_gap_eV": 5.42, "density_g_per_cm3": 3.95, "volume_Å3_per_atom": 13.82, "magnetic_order": "none", "dimensions_of_bonding": 3, "is_polar": true, "nearest_neighbours_Å": {"Al–O": 1.75, "Sr–O": 2.55, "Ba–O": 2.8}, "neighbours": {"Ba": "10 O (8 at 2.80 to 3.01 and 2 at 3.43 Å) [4 more O at 3.95 Å]", "Sr": "8 O (2 at 2.55, 4 at 2.58 and 2 at 3.06 Å) [2 more O at 3.44 Å]", "Al": "4 O (2 at 1.75 and 2 at 1.76 Å) [AlO₄ tetrahedron, angles 104 to 114°]", "O1": "2 Al at 1.76 Å (119° apart), 2 Ba at 2.80 and 3.43 Å and 1 Sr at 3.06 Å", "O2": "2 Al at 1.75 Å (152° apart), 1 Sr at 2.55 Å and 1 Ba at 3.01 Å", "O3": "2 Al at 1.75 and 1.76 Å (121° apart), 1 Sr at 2.58 Å and 1 Ba at 2.93 Å"}, "shortest_distances_of_other_pairs_Å": {"Al–Al": 3.05, "Sr–Al": 3.35, "Ba–Al": 3.48}, "lowest_mixture_of_other_formulas": [{"formula": "BaAl2O4", "space_group": "P6_3", "share_of_atoms": 0.5, "formation_energy_eV_per_atom": -3.326, "structure_is_from": "the Materials Project"}, {"formula": "SrAl2O4", "space_group": "P2_1", "share_of_atoms": 0.5, "formation_energy_eV_per_atom": -3.323, "structure_is_from": "the Materials Project"}], "energy_above_that_mixture_meV_per_atom": -13}, "structure": {"cell": {"a": 8.35, "b": 9.113, "c": 5.086}, "sites": [["Ba", "2a", 0, 0, 0], ["Sr", "2b", 0, 0.5, 0.45], ["Al", "8e", 0.203, 0.3329, 0.9679], ["O", "4c", 0.2134, 0, 0.5761], ["O", "4d", 0, 0.3289, 0.052], ["O", "8e", 0.217, 0.3227, 0.623]], "relaxed_in": "r²SCAN", "before_relaxation": {"source": "a calculated one, made by putting other elements into a structure from the Materials Project or the Crystallography Open Database and relaxing it with the learned potential PET-OMat", "space_group": "Imm2", "cell": {"a": 8.441, "b": 9.2, "c": 5.146}, "sites": [["Ba", "2a", 0, 0, 0], ["Sr", "2b", 0, 0.5, 0.4561], ["Al", "8e", 0.2026, 0.3328, 0.9756], ["O", "4c", 0.2142, 0, 0.5835], ["O", "4d", 0, 0.3285, 0.06], ["O", "8e", 0.2166, 0.3222, 0.6315]]}}, "notes_on_the_results": {"notes": ["Through its 10 O, Ba shares faces with 2 Sr, edges with 2 Ba and 8 Al, and corners with 4 Sr and 4 Al. Through its 8 O, Sr shares faces with 2 Ba, edges with 4 Al, and corners with 4 Ba and 8 Al. Through its 4 O, Al shares edges with 2 Ba and 1 Sr, and corners with 1 Ba, 2 Sr and 4 Al (Al–O–Al 119 to 152°).", "The relaxed crystal is itself among the listed phases, one from OQMD.", "No moments survive from a start with parallel spins.", "The band gap is indirect, from the zone-boundary point k = (0, 0.5, 0.5) to Γ. The least direct gap lies at Γ. Here k is in the reciprocal axes of the conventional cell."]}, "run_times": {"relaxation_and_ground_state": ["The learned potential PET-MAD, first guess at the structure, which DFT may not use (14 atoms): 17 s on 4 vCPUs (Intel Xeon).", "r²SCAN single point, 2 runs (14 atoms): 13 s (45 k-points, spin-polarised) and 22 s (256 k-points) on 4 vCPUs (AMD EPYC).", "r²SCAN relaxation (14 atoms, 45 k-points, 5 steps): 13 s on 4 vCPUs (AMD EPYC).", "r²SCAN single point with band energies, 2 runs (14 atoms, 45 k-points): 10 s (bands at 19 k-points) and 23 s (bands at 71 k-points) on 4 vCPUs.", "Together these used 6.5 vCPU-minutes."]}}